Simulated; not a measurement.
{"formula": "Pb5Ge3O11", "space_group": "P3", "property": "the elastic constants, and the bulk, shear and Young's moduli", "method": {"name": "small strains, starting from the crystal as relaxed in revTPSS", "program": "VASP 6.6.1", "run_in": "revTPSS", "as_run": ["VASP strained the relaxed crystal, in revTPSS."], "in_general": "The cell is strained slightly along each independent direction, its atoms are relaxed, and the elastic constants are read from the stresses, in the ground state's own method and magnetic order. The moduli are Hill's means for a dense polycrystal at 0 K. They say how a perfect crystal gives at first, and nothing of when it yields or breaks. Our DFT code, VASP or ABINIT gives the forces and stresses, and our own scripts fit the constants to them. Outside our DFT code they also relax the atoms, and they correct VASP's stress for its cutoff."}, "notes": ["VASP strained the relaxed crystal, in revTPSS."], "values": {"bulk_modulus_in_GPa": 34, "shear_modulus_in_GPa": 20, "Young's_modulus_in_GPa": 49}, "structure": {"cell": {"a": 10.31, "c": 10.763}, "sites": [["Pb", "1a", 0, 0, 0], ["Pb", "1a", 0, 0, 0.3281], ["Pb", "1a", 0, 0, 0.6524], ["Pb", "1b", "1/3", "2/3", 0.322], ["Pb", "1b", "1/3", "2/3", 0.6629], ["Pb", "1b", "1/3", "2/3", 0.9896], ["Pb", "3d", 0.3897, 0.0587, 0.5089], ["Pb", "3d", 0.4089, 0.0813, 0.1459], ["Pb", "3d", 0.4115, 0.3404, 0.8463], ["Ge", "3d", 0.0557, 0.7146, 0.17], ["Ge", "3d", 0.0496, 0.3251, 0.8335], ["Ge", "3d", 0.0619, 0.704, 0.4739], ["O", "3d", 0.0223, 0.6166, 0.3195], ["O", "3d", 0.0825, 0.8353, 0.8713], ["O", "3d", 0.1512, 0.5248, 0.8298], ["O", "3d", 0.1695, 0.423, 0.1598], ["O", "3d", 0.1704, 0.1648, 0.4894], ["O", "3d", 0.1931, 0.1437, 0.1634], ["O", "3d", 0.1982, 0.4616, 0.4788], ["O", "3d", 0.2848, 0.0438, 0.6922], ["O", "3d", 0.3613, 0.0995, 0.9441], ["O", "3d", 0.432, 0.4229, 0.0589], ["O", "3d", 0.4412, 0.4286, 0.5852]], "relaxed_in": "revTPSS", "starting_structure": "a measured one from the Crystallography Open Database"}, "notes_on_the_results": {"notes": ["Elastic constants in GPa (atoms relaxed under strains of about 1%, x along a and y in the plane of a and b): C₁₁ = 59.3, C₁₂ = 23.4, C₁₃ = 14.7, C₃₃ = 78.9, C₄₄ = 17.5, C₁₄ = 0.0, C₁₅ = −1.1.", "A polycrystal, by Hill's mean: bulk modulus 33.6 GPa, shear modulus 19.7 GPa, Young's modulus 49.5 GPa, Poisson's ratio 0.25."]}, "run_times": {"this_calculation": ["The learned potential PET-OMat, finite-difference Hessian to precondition DFT's relaxation, 5 runs (57 atoms): 31 to 75 s each on 4 vCPUs (AMD EPYC), summing to 5.5 min.", "VASP, revTPSS relaxation in a fixed cell for the elastic constants, 5 runs (57 atoms, 3×3×3 k-mesh): from 24 min (2 steps) to 4.8 h (17 steps) on 32 vCPUs, summing to 15 h.", "Together these used 495 vCPU-hours."]}}